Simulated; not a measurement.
{"formula": "BaNi(CO3)2", "space_group": "R-3m", "property": "band gap and magnetic moments under pressure", "method": {"name": "r²SCAN+U (U = 2.4 eV on Ni), from cells of slightly less and more volume with the shape and atoms relaxed, at 0 K", "program": "dft", "known_error": "In our tests of r²SCAN on nine mostly stiff crystals without moments, the gap's dE/d ln V was on average 1.0 eV from the measured one and its dE/dP 7 meV per GPa, though a soft crystal's error per GPa can be many times that, and those tests say nothing of a magnet's slopes."}, "notes": ["The remaining notes are on the crystal's structure and ground state.", "A non-collinear magnetic order, of which none was calculated, may be lower.", "In our tests on oxides of divalent Mn or Ni, the gap in r²SCAN with a U was mostly too narrow, by up to 1.8 eV.", "r²SCAN+U can choose the wrong magnetic order, or give one to a crystal that really has none."], "caution": "Some of these results are doubtful; see the notes after them.", "structure": {"cell": {"a": 5.01, "c": 16.669}, "sites": [["Ba", "3a", 0, 0, 0], ["Ni", "3b", 0, 0, 0.5], ["C", "6c", 0, 0, 0.24], ["O", "18h", 0.1479, 0.8521, 0.2433]], "relaxed_in": "r²SCAN+U (U = 2.4 eV on Ni)", "starting_structure": "a calculated one from the Alexandria database"}, "values": {"gap_slope_with_pressure_meV_per_GPa": 43.8, "gap_slope_with_log_volume_eV": -3.49, "least_direct_gap_slope_with_log_volume_eV": -3.88, "log_moment_slope_with_log_volume": 0.01, "hydrostatic_bulk_modulus_GPa": 79.7}, "ground_state": {"method": "r²SCAN+U", "program": "dft", "energy_above_hull_meV_per_atom": 41, "band_gap_eV": 3.51, "magnetic_order": "antiferromagnetic"}, "notes_on_the_results": {"notes": ["With 2% less and more volume (steps of 0.02 in ln V), and the shape and atoms relaxed, in the same magnetic order, the pressure changes by +1.67 and −1.52 GPa, which is a bulk modulus of 79.7 GPa. Each 1% of volume changes a by 0.16% and c by 0.67%.", "The r²SCAN+U gap changes by +69 meV when squeezed and by −70 meV when stretched, so dE/d ln V is −3.49 eV and dE/dP is 43.8 meV per GPa.", "The least direct gap changes by +78 meV when squeezed and by −78 meV when stretched, so its dE/d ln V is −3.88 eV and its dE/dP is 48.7 meV per GPa.", "The integral of the spin density's size, which is 0.20 μB per atom, changes by −0.02% when squeezed and by +0.02% when stretched, so d ln m/d ln V is 0.01.", "A small strain leads to a lower energy, so the structure may be unstable, and these results are for it with its symmetry kept."]}, "run_times": {"this_property": ["r²SCAN+U relaxation in a fixed cell, 7 runs (20 atoms, 150 k-points, spin-polarised): from 22 s (3 steps) to 37 s (5 steps) on 16 vCPUs (AMD EPYC), summing to 3.4 min.", "r²SCAN+U single point with band energies, 3 runs (20 atoms, 150 k-points, bands at 60 k-points, spin-polarised): 21 to 23 s each on 16 vCPUs (AMD EPYC), summing to 65 s.", "Together these used 71 vCPU-minutes."]}}